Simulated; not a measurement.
{"formula": "C9H21AuBr5P", "space_group": "Cc", "property": "Bader charges", "method": {"name": "r²SCAN+rVV10, with Bader's analysis of the density", "program": "our DFT code", "known_error": "In our tests on over 100 crystals, our DFT code's and VASP's mean charges of an element differed by 0.01 e in the median, and by about 0.3 e at most, in perchlorates, where our DFT code's match a calculation with all the electrons."}, "notes": ["Sites are numbered by element in the order of the structure's list, and are given only where an element's atoms differ by 0.05 e or more.", "A Bader charge is not an oxidation state: in a salt it's usually smaller, and in an alloy it also counts how the atoms share the space.", "Our own script averages the atoms' charges, and gives any maximum of the density on a bond between two like atoms of a non-metal or metalloid to those atoms.", "The values leave out spin–orbit coupling."], "caution": "The crystal's structure or ground state is in some doubt; see the notes after the results.", "structure": {"cell": {"a": 8.416, "b": 14.911, "c": 13.922, "beta": 95.46}, "sites": [["Au", "4a", 0.0059, 0.147, 0.0001], ["C", "4a", 0.0056, 0.3405, 0.8601], ["C", "4a", 0.0396, 0.1633, 0.7536], ["C", "4a", 0.1478, 0.2379, 0.4044], ["C", "4a", 0.1731, 0.3796, 0.3086], ["C", "4a", 0.1859, 0.3552, 0.8678], ["C", "4a", 0.2204, 0.1511, 0.7704], ["C", "4a", 0.2342, 0.2841, 0.3264], ["C", "4a", 0.4167, 0.1029, 0.2807], ["C", "4a", 0.4914, 0.2965, 0.1538], ["P", "4a", 0.4515, 0.2784, 0.3517], ["H", "4a", 0.0542, 0.2663, 0.6433], ["H", "4a", 0.0221, 0.2301, 0.3779], ["H", "4a", 0.0441, 0.3767, 0.2904], ["H", "4a", 0.1543, 0.2784, 0.47], ["H", "4a", 0.1957, 0.5795, 0.8734], ["H", "4a", 0.1953, 0.1715, 0.4236], ["H", "4a", 0.2122, 0.2459, 0.2589], ["H", "4a", 0.2107, 0.5764, 0.3927], ["H", "4a", 0.2498, 0.3103, 0.9201], ["H", "4a", 0.225, 0.4127, 0.2491], ["H", "4a", 0.2341, 0.3477, 0.7982], ["H", "4a", 0.255, 0.0998, 0.7201], ["H", "4a", 0.2596, 0.1287, 0.8434], ["H", "4a", 0.2831, 0.2126, 0.7553], ["H", "4a", 0.2885, 0.1014, 0.2865], ["H", "4a", 0.3631, 0.2854, 0.1394], ["H", "4a", 0.4637, 0.1391, 0.4286], ["H", "4a", 0.4603, 0.034, 0.2895], ["H", "4a", 0.4369, 0.1244, 0.2082], ["H", "4a", 0.4851, 0.4031, 0.2563], ["H", "4a", 0.5266, 0.3446, 0.1003], ["Br", "4a", 0.0072, 0.0649, 0.1606], ["Br", "4a", 0.0376, 0.0015, 0.9226], ["Br", "4a", 0.1749, 0.4554, 0.5852], ["Br", "4a", 0.4023, 0.0322, 0.0181], ["Br", "4a", 0.4946, 0.2143, 0.5912]], "relaxed_in": "r²SCAN+rVV10", "starting_structure": "a measured one from the Crystallography Open Database"}, "values": {"mean_charges_e": {"Au": 0.35, "C": -0.2, "P": 1.84, "H": 0.03, "Br": -0.22}, "charges_of_unlike_sites_e": {"C1": -0.56, "C2": -0.54, "C3": -0.02, "C4": -0.03, "C5": -0.02, "C6": -0.03, "C7": -0.56, "C8": -0.02, "C9": -0.03, "H1": 0.02, "H2": 0.03, "H3": 0.03, "H4": 0.03, "H5": 0.03, "H6": 0.03, "H7": 0.07, "H8": 0.04, "H9": 0.01, "H10": 0.03, "H11": 0.02, "H12": 0.04, "H13": 0.03, "H14": 0.02, "H15": 0.03, "H16": 0.03, "H17": 0.08, "H18": 0.03, "H19": 0.03, "H20": 0.07, "H21": 0.05, "Br1": -0.33, "Br2": -0.29, "Br3": -0.06, "Br4": -0.14, "Br5": -0.31}, "mean_basin_volumes_Å3": {"Au": 22.8, "C": 9.5, "P": 9.5, "H": 6.5, "Br": 35.1}}, "ground_state": {"method": "r²SCAN+rVV10", "program": "our DFT code", "energy_above_hull_meV_per_atom": 33, "magnetic_order": "none"}, "notes_on_the_results": {"notes": ["The remaining notes are on the crystal's structure and ground state.", "In our tests on crystals of molecules, so narrow a gap in r²SCAN+rVV10 was typically 25 to 40% narrower than HSE06's."]}, "run_times": {"this_property": ["Our DFT code, r²SCAN+rVV10 single point with Bader charges (74 atoms, 48 k-points): 60 s on 16 vCPUs (Intel Xeon)."]}}